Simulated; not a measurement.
{"formula": "C16H13N3", "space_group": "P-1", "property": "orbital make-up of the electronic states", "method": {"name": "r²SCAN+rVV10, with Löwdin's projections of the states", "program": "our DFT code", "known_error": "In our tests on 61 crystals, our DFT code and VASP agreed within 0.05 eV on a centre and 1 point on a share nine times in ten, but another choice of orbitals often changes a share by 10 to 60% of itself, and typically moves a centre by 0.1 eV, or by 0.3 for an early metal's d and 0.7 for a metal's p."}, "notes": ["Our DFT code projects the states on free atoms' orbitals, made orthogonal by Löwdin's method, and our own script averages over energy, so counts and shares are approximate.", "A shell's centre is the mean energy of the middle 80% of its filled states, over all its element's atoms, and its marks are the means around their 10% and 90% points. Its count includes its share of the bonds, so a formally empty shell has one too.", "What a shell has below the lowest energy that is counted, as in the 2s bands of N, O and F, is left out, so its count can be short.", "Energies are from the valence-band top, and states are counted down to −12 eV. A shell may have gaps between its marks, so its centre is a mean and needn't be a level. Weight in a distant band can pull a mark far out, and the centre too.", "The shares of the highest filled and the lowest empty state are means over any states that are degenerate with them. Those within 0.3 eV can differ, since a flatter band nearby can outweigh that state.", "The rest of the states lies in shells that aren't named, such as most elements' outer s, or in no orbital, as between the atoms.", "The remaining notes are on the crystal's structure and ground state.", "In a crystal of molecules, the gap in r²SCAN+rVV10 was typically 35 to 45% narrower than by G₀W₀ in our tests."], "structure": {"cell": {"a": 7.391, "b": 8.18, "c": 10.537, "alpha": 91.5, "beta": 72.72, "gamma": 73.56}, "sites": [["C", "2i", 0.0226, 0.0814, 0.2192], ["C", "2i", 0.0347, 0.9397, 0.3076], ["C", "2i", 0.1138, 0.7577, 0.728], ["C", "2i", 0.1, 0.7597, 0.2329], ["C", "2i", 0.1404, 0.6174, 0.8031], ["C", "2i", 0.1583, 0.0384, 0.0879], ["C", "2i", 0.2389, 0.7255, 0.5931], ["C", "2i", 0.2256, 0.3277, 0.4347], ["C", "2i", 0.2859, 0.8716, 0.0374], ["C", "2i", 0.2925, 0.7234, 0.116], ["C", "2i", 0.3328, 0.0496, 0.8767], ["C", "2i", 0.3806, 0.2023, 0.322], ["C", "2i", 0.3968, 0.8769, 0.904], ["C", "2i", 0.41, 0.0977, 0.7507], ["C", "2i", 0.4496, 0.0295, 0.3456], ["C", "2i", 0.4577, 0.2487, 0.197], ["H", "2i", -0.0177, 0.7442, 0.1957], ["H", "2i", 0.1093, 0.0369, 0.6153], ["H", "2i", 0.0932, 0.2859, 0.4716], ["H", "2i", 0.1188, 0.6668, 0.3039], ["H", "2i", 0.1412, 0.9475, 0.3594], ["H", "2i", 0.1276, 0.2733, 0.9959], ["H", "2i", 0.1811, 0.4551, 0.4043], ["H", "2i", 0.2817, 0.3389, 0.5187], ["H", "2i", 0.3153, 0.6077, 0.0511], ["H", "2i", 0.3647, 0.2288, 0.7291], ["H", "2i", 0.388, -0.0051, 0.4442], ["H", "2i", 0.4206, 0.6987, 0.1532], ["H", "2i", 0.4083, 0.3808, 0.1772], ["N", "2i", 0.1628, 0.5033, 0.866], ["N", "2i", 0.1904, 0.145, 0.9887], ["N", "2i", 0.338, 0.6974, 0.4817]], "relaxed_in": "r²SCAN+rVV10", "starting_structure": "a measured one from the Crystallography Open Database"}, "values": {"filled_shells": {"C 2p": {"electrons_per_atom": 2.8, "centre_eV": -5.06, "lower_mark_eV": -9.6, "upper_mark_eV": -1.6}, "H 1s": {"electrons_per_atom": 0.7, "centre_eV": -5.48, "lower_mark_eV": -9.8, "upper_mark_eV": -2.8}, "N 2p": {"electrons_per_atom": 3.5, "centre_eV": -4.32, "lower_mark_eV": -8.4, "upper_mark_eV": -1.7}}, "shares_within_0.3_eV_of_the_valence_band_top_percent": {"C 2p": 73, "N 2p": 22, "H 1s": 3, "the rest": 1}, "shares_within_0.3_eV_of_the_conduction_band_bottom_percent": {"C 2p": 78, "N 2p": 16, "H 1s": 4, "the rest": 2}, "shares_of_the_highest_filled_state_percent": {"C 2p": 70, "N 2p": 25, "H 1s": 4, "the rest": 1}, "shares_of_the_lowest_empty_state_percent": {"C 2p": 78, "N 2p": 16, "H 1s": 3, "the rest": 3}}, "ground_state": {"method": "r²SCAN+rVV10", "program": "our DFT code", "energy_above_hull_meV_per_atom": 202, "magnetic_order": "none"}, "notes_on_the_results": {"notes": ["The remaining notes are on the crystal's structure and ground state.", "Its volume ends 8% smaller than in the measured structure from which it began. The calculation leaves out thermal and zero-point expansion."]}, "run_times": {"this_property": ["Our DFT code, r²SCAN+rVV10 single point with density of states (64 atoms, 48 k-points, 378-point k-mesh for the density of states): 3.0 min on 16 vCPUs (Intel Xeon)."]}}